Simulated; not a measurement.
{"formula": "Al2O3", "space_group": "R-3c", "property": "relaxed structure and ground state", "method": {"name": "r²SCAN+rVV10", "program": "dft", "in_general": "The crystal is relaxed with density functional theory in a plane-wave PAW code, using r²SCAN+rVV10, with spin. That is r²SCAN, a meta-GGA functional, with the nonlocal rVV10 term for dispersion forces. DFT starts from a learned potential's guess (PET-MAD or PET-OMat) where that lies near the starting structure, and from the starting structure too where the guess goes far. A few collinear magnetic orders are tried wherever a moment survives, and the relaxation keeps the starting symmetry unless such an order lowers it. All this is at 0 K, for perfectly ordered crystals, without zero-point energy, spin–orbit coupling or a Hubbard U."}, "values": {"volume_Å3_per_atom": 8.46, "density_g_per_cm3": 4.0, "formation_energy_eV_per_atom": -3.369, "cohesive_energy_eV_per_atom": 6.58, "band_gap_eV": 7.15, "least_direct_gap_eV": 7.15, "magnetic_order": "none"}, "structure": {"cell": {"a": 4.752, "c": 12.972}, "sites": [["Al", "12c", 0, 0, 0.148], ["O", "18e", 0.3064, 0, 0.25]], "relaxed_in": "r²SCAN+rVV10", "starting_structure": "a measured one from the Crystallography Open Database", "before_relaxation": {"space_group": "R-3c", "cell": {"a": 4.758, "c": 12.99}, "sites": [["Al", "12c", 0, 0, 0.1477], ["O", "18e", 0.3062, 0, 0.25]]}}, "measured": ["Measured at 298 K: a = 4.758 Å and c = 12.990 Å (Schreyer et al., Journal of Applied Crystallography, 2014; COD 2300448). The relaxed volume is 0.4% smaller. In the measured cell, the relaxed fractional coordinates put every atom within 0.01 Å of its measured place."], "notes_on_the_results": {"notes": ["Relaxed Al₂O₃: space group R-3c, 10 atoms in the primitive cell, 8.46 Å³ per atom, 4.00 g/cm³", "Neighbours: Al has 6 O (3 at 1.85 and 3 at 1.97 Å) [AlO₆ octahedron, angles 80 to 101°]. O has 4 Al (2 at 1.85 and 2 at 1.97 Å). The shortest Al–Al distance is 2.65 Å.", "Formation energy: −3.369 eV per atom, from fcc Al (space group Fm-3m) and O₂ molecules.", "Magnetism: no moments survive from a start with parallel spins.", "Band gap (r²SCAN+rVV10): 7.15 eV, direct, at Γ."]}, "run_times": {"this_calculation": ["r²SCAN+rVV10 single point, 2 runs (10 atoms): 7 s (448 k-points) and 33 s (100 k-points, spin-polarised) on 4 vCPUs (Intel Xeon).", "r²SCAN+rVV10 relaxation (10 atoms, 100 k-points, 5 steps): 38 s on 4 vCPUs (Intel Xeon).", "r²SCAN+rVV10 single point with band energies, 2 runs (10 atoms, 100 k-points): 9 s (bands at 3 k-points) and 16 s (bands at 101 k-points) on 4 vCPUs (Intel Xeon).", "Together these used 6.9 vCPU-minutes."]}}